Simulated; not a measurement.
{"formula": "C16H20O2P2", "space_group": "P2_1/c", "property": "effective masses", "method": {"name": "r²SCAN+rVV10 without spin–orbit coupling or phonons, as the bare bands' conductivity masses, averaged over each edge's carriers at 300 K", "program": "The DFT code and BoltzTraP2 26.3.1"}, "notes": ["A carrier's mass is the harmonic mean over directions.", "The distance to the next band is the least at one k-point, among the states within 0.1 eV of the edge.", "Values are capped at 50 mₑ. A heavier mass is only rough, and the interpolation's noise can make it far too light.", "Coordinates of k are in the reciprocal axes of the conventional cell.", "The remaining notes are on the crystal's structure and ground state.", "In a crystal of molecules, the gap in r²SCAN+rVV10 was typically 35 to 45% narrower than by G₀W₀ in our tests."], "values": {"electron_mass_mₑ": 6.3, "electron_masses_by_direction_mₑ": {"along b": 4.0, "along a": 4.4, "normal to the ab plane": "over 50"}, "electron_density_of_states_mass_mₑ": 9.2, "effective_density_of_conduction_states_at_300_K_per_cm3": 7e+20, "conduction_bottom_at": "zone-boundary point k = (0.5, 0.5, 0)", "distance_to_the_next_conduction_band_eV": 0.0, "hole_mass_mₑ": 5.4, "hole_masses_by_direction_mₑ": {"along b": 3.7, "along a": 3.8, "normal to the ab plane": 44}, "hole_density_of_states_mass_mₑ": 6.2, "effective_density_of_valence_states_at_300_K_per_cm3": 3.9e+20, "valence_top_at": "near k = (0, 0.47, 0)", "distance_to_the_next_valence_band_eV": 0.0}, "structure": {"cell": {"a": 5.423, "b": 7.197, "c": 19.876, "beta": 105.22}, "sites": [["C", "4e", 0.0193, 0.1958, 0.2046], ["C", "4e", 0.0484, 0.0166, 0.8987], ["C", "4e", 0.1435, 0.1105, 0.1511], ["C", "4e", 0.2285, 0.2373, 0.6108], ["C", "4e", 0.3771, -0.0042, 0.1896], ["C", "4e", 0.3724, 0.5233, 0.0524], ["C", "4e", 0.4243, 0.3471, 0.0284], ["C", "4e", 0.451, 0.6815, 0.023], ["H", "4e", 0.0322, 0.5758, 0.5612], ["H", "4e", 0.0393, 0.5861, 0.2651], ["H", "4e", 0.1009, 0.1316, 0.8693], ["H", "4e", 0.1495, 0.7222, 0.8208], ["H", "4e", 0.1543, 0.2145, 0.7408], ["H", "4e", 0.221, 0.5598, 0.4243], ["H", "4e", 0.315, 0.6172, 0.718], ["H", "4e", 0.4168, 0.6793, 0.5392], ["H", "4e", 0.4753, 0.5647, 0.6534], ["H", "4e", 0.5126, 0.0817, 0.2271], ["P", "4e", 0.209, 0.4987, 0.1193], ["O", "4e", 0.3421, 0.2982, 0.5613]], "relaxed_in": "r²SCAN+rVV10", "starting_structure": "a measured one from the Crystallography Open Database"}, "ground_state": {"method": "r²SCAN+rVV10", "program": "dft", "energy_above_hull_meV_per_atom": 187, "magnetic_order": "none"}, "notes_on_the_results": {"notes": ["Electrons, whose edge lies at the zone-boundary point k = (0.5, 0.5, 0): 3.99 mₑ along b, 4.44 along a and over 700 normal to the ab plane, with a harmonic mean of 6.29. Their density-of-states mass, with all bands and valleys, is 9.18 mₑ. Two bands meet at the edge, to within 5 meV."], "on_the_method": {"known_error": "We have no test on crystals of molecules or on bands as narrow as its electrons' and holes', whose masses depend strongly on the functional, and whose real carriers often hop as small polarons."}}, "run_times": {"this_property": ["r²SCAN+rVV10 single point with band energies, 6 runs (80 atoms, 16 k-points): from 7 s (bands at 2 k-points) to 2.7 min (bands at 320 k-points) on 16 vCPUs, summing to 6.1 min.", "BoltzTraP2, band interpolation and Boltzmann transport (80 atoms, 4 bands, 410 irreducible k-points): 4 s on 4 vCPUs (AMD EPYC).", "Together these used 98 vCPU-minutes."]}}